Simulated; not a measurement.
{"formula": "LaGd2Mg3Pd2Au", "space_group": "Amm2", "property": "plasma frequency and Fermi velocity", "method": {"name": "r²SCAN", "program": "The DFT code and BoltzTraP2 26.3.1", "known_error": "In our tests on 28 metals, its plasma frequencies missed the measured ones by 13% in the median and were mostly too high, most of all in the magnets Fe and FeSn, at 1.7 and 2.6 times the measured."}, "notes": ["BoltzTraP2 interpolated the bands from 1586 irreducible k-points. The sums over the Fermi surface are at 300 K, without spin–orbit coupling. The plasma frequency is Drude's, unscreened. All electrons are taken to have one mean free path λ, which isn't calculated. Correlations that make electrons heavier are left out.", "These are the figures of the magnetic order that is given, and can change much with that order.", "The remaining notes are on the crystal's structure and ground state.", "r²SCAN can choose the wrong magnetic order in a metal."], "values": {"plasma_frequency_eV": 2.34, "rms_fermi_velocity_1e5_m_per_s": 2.62, "resistivity_times_mean_free_path_1e-16_ohm_m2": 25.5, "lowest_plasma_frequency_eV": 2.07, "highest_plasma_frequency_eV": 2.56, "resistivity_times_mean_free_path_along_best_axis_1e-16_ohm_m2": 23.0, "resistivity_times_mean_free_path_along_worst_axis_1e-16_ohm_m2": 30.3}, "structure": {"cell": {"a": 4.106, "b": 13.125, "c": 7.677}, "sites": [["La", "2a", 0, 0, 0], ["Gd", "4d", 0, 0.2073, 0.3715], ["Mg", "2b", 0.5, 0, 0.3414], ["Mg", "4e", 0.5, 0.1244, 0.698], ["Pd", "4e", 0.5, 0.1684, 0.0802], ["Au", "2a", 0, 0, 0.5751]], "relaxed_in": "r²SCAN", "starting_structure": "a calculated one from the Open Quantum Materials Database"}, "ground_state": {"method": "r²SCAN", "program": "dft", "energy_above_hull_meV_per_atom": 5, "magnetic_order": "antiferromagnetic"}, "notes_on_the_results": {"notes": ["The plasma frequency is 2.56 eV along a, 2.37 along b and 2.07 along c, with a root mean square of 2.34. On their own k-mesh, these sums have 0.70 states per eV and atom at the Fermi level.", "The resistivity times λ is 23.0 × 10⁻¹⁶ Ω m² along a, 24.2 along b and 30.3 along c, with a harmonic mean of 25.5."]}, "run_times": {"this_property": ["r²SCAN single point with band energies, 13 runs (18 atoms, 240 k-points, spin-polarised): from 49 s (bands at 38 k-points) to 3.8 min (bands at 320 k-points) on 16 vCPUs (AMD EPYC), summing to 34 min.", "BoltzTraP2, band interpolation and Boltzmann transport, 5 runs (18 atoms): from 3 s (16 bands, 38 irreducible k-points) to 15 s (18 bands, 1,586 irreducible k-points) on 4 vCPUs (AMD EPYC), summing to 33 s.", "Together these used 9.0 vCPU-hours."]}}